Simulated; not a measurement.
{"formula": "InPO3", "space_group": "P-42_1c", "property": "Bader charges", "method": {"name": "r²SCAN+rVV10, with Bader's analysis of the density", "program": "our DFT code", "known_error": "In our tests on over 100 crystals, our DFT code's and VASP's mean charges of an element differed by 0.01 e in the median, and by about 0.3 e at most, in perchlorates, where our DFT code's match a calculation with all the electrons."}, "notes": ["Sites are numbered by element in the order of the structure's list, and are given only where an element's atoms differ by 0.05 e or more.", "A Bader charge is not an oxidation state: in a salt it's usually smaller, and in an alloy it also counts how the atoms share the space.", "Our own script averages the atoms' charges, and gives any maximum of the density on a bond between two like atoms of a non-metal or metalloid to those atoms.", "The remaining notes are on the crystal's structure and ground state.", "The gap of an oxide of Zn, Cd, In or tetravalent Sn in r²SCAN+rVV10 is often half the real one."], "caution": "The crystal's structure or ground state is in some doubt; see the notes after the results.", "structure": {"cell": {"a": 7.487, "c": 11.159}, "sites": [["In", "4c", 0, 0, 0.1682], ["In", "4d", 0, 0.5, 0.2115], ["P", "8e", 0.1529, 0.2223, 0.4709], ["O", "8e", 0.0563, 0.8059, 0.4417], ["O", "8e", 0.1128, 0.3181, 0.0435], ["O", "8e", 0.2007, 0.7539, 0.6463]], "relaxed_in": "r²SCAN+rVV10", "starting_structure": "a calculated one from the Alexandria database"}, "values": {"mean_charges_e": {"In": 0.88, "P": 3.85, "O": -1.58}, "charges_of_unlike_sites_e": {"O1": -1.62, "O2": -1.55, "O3": -1.56}, "mean_basin_volumes_Å3": {"In": 27.8, "P": 2.9, "O": 15.8}}, "ground_state": {"method": "r²SCAN+rVV10", "program": "our DFT code", "energy_above_hull_meV_per_atom": 182, "magnetic_order": "none"}, "notes_on_the_results": {"notes": ["The remaining notes are on the crystal's structure and ground state.", "The crystal's strongest bonds, judged by their lengths, formed layers before its relaxation, and now form a three-dimensional network."]}, "run_times": {"this_property": ["Our DFT code, r²SCAN+rVV10 single point with Bader charges (40 atoms, 64 k-points): 43 s on 16 vCPUs (AMD EPYC)."]}}